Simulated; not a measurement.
{"formula": "Cs3PdPb4", "space_group": "Pmmn", "property": "orbital make-up of the electronic states", "method": {"name": "r²SCAN, with Löwdin's projections of the states", "program": "our DFT code", "known_error": "In our tests on 61 crystals, our DFT code and VASP agreed within 0.05 eV on a centre and 1 point on a share nine times in ten, but another choice of orbitals often changes a share by 10 to 60% of itself, and typically moves a centre by 0.1 eV, or by 0.3 for an early metal's d and 0.7 for a metal's p."}, "notes": ["Our DFT code projects the states on free atoms' orbitals, made orthogonal by Löwdin's method, and our own script averages over energy, so counts and shares are approximate.", "A shell's centre is the mean energy of the middle 80% of its filled states, over all its element's atoms, and its marks are the means around their 10% and 90% points. Its count includes its share of the bonds, so a formally empty shell has one too.", "Energies are from the Fermi level, and states are counted down to −12 eV, or −17 for Cs 5p, Pb 6s and Pb 6p. A shell may have gaps between its marks, so its centre is a mean and needn't be a level. Weight in a distant band can pull a mark far out, and the centre too.", "Densities of states are of both spins, and are converged to about 5%, except beside narrow peaks and in dips. Those at the Fermi level are averaged over about 0.1 eV, so beside a steep edge they take in its tail.", "The empty d shell of Cs isn't projected on, though those of Ca, Sr and Ba are. So the other atoms' figures take in part of that weight, and can read up to about a fifth higher than they would beside one of those three.", "The rest of the states lies in shells that aren't named, such as most elements' outer s, or in no orbital, as between the atoms. Most metals' empty p shells aren't projected on, so their neighbours' counts and shares take in part of that weight.", "These states are calculated without spin–orbit coupling, which would split Cs 5p and Pb 6p."], "values": {"filled_shells": {"Cs 5p": {"electrons_per_atom": 6.0, "centre_eV": -9.98, "lower_mark_eV": -10.3, "upper_mark_eV": -9.7}, "Pd 4d": {"electrons_per_atom": 9.4, "centre_eV": -2.3, "lower_mark_eV": -2.8, "upper_mark_eV": -1.2}, "Pb 6s": {"electrons_per_atom": 1.7, "centre_eV": -7.95, "lower_mark_eV": -10.4, "upper_mark_eV": -5.2}, "Pb 6p": {"electrons_per_atom": 2.7, "centre_eV": -1.4, "lower_mark_eV": -5.8, "upper_mark_eV": -0.3}}, "states_at_the_fermi_level_per_eV_per_atom": 0.28, "mean_states_per_eV_per_atom_in_ranges_from_the_fermi_level": {"−1.5 to 0 eV": 0.74, "−0.3 to 0 eV": 0.52, "0 to 0.3 eV": 0.17, "0 to 1.5 eV": 0.34}, "shares_at_the_fermi_level_percent": {"Pb 6p": 76, "Pd 4d": 14, "Pb 6s": 4, "the rest": 6}, "states_at_the_fermi_level_per_eV_per_atom_of_its_element": {"Pd 4d": 0.32, "Pb 6s": 0.02, "Pb 6p": 0.43}}, "structure": {"origin_choice": 2, "cell": {"a": 7.762, "b": 14.475, "c": 6.393}, "sites": [["Cs", "2a", 0.25, 0.25, 0.0419], ["Cs", "4e", 0.25, 0.0127, 0.6584], ["Pd", "2b", 0.25, 0.75, 0.8169], ["Pb", "4e", 0.25, 0.6331, 0.1552], ["Pb", "4f", 0.5367, 0.25, 0.5322]], "relaxed_in": "r²SCAN", "starting_structure": "a calculated one from the Alexandria database"}, "ground_state": {"method": "r²SCAN", "program": "our DFT code", "energy_above_hull_meV_per_atom": 43, "magnetic_order": "none"}, "notes_on_the_results": {"notes": ["Within 1.5 eV of the Fermi level the density of states, per eV and atom and averaged over about 0.1 eV, is highest (1.09) at −0.60 eV. It stays above half of that from −1.43 to −0.18 eV. Within 1.5 eV of the Fermi level it is lowest (0.10) at +0.75 eV.", "The remaining notes are on the crystal's structure and ground state.", "Spin–orbit coupling takes the ground state's density of states at the Fermi level from 0.28 to 0.40 per eV per atom."]}, "run_times": {"this_property": ["Our DFT code, r²SCAN single point with density of states (16 atoms, 90 k-points, 495-point k-mesh for the density of states): 72 s on 16 vCPUs (Intel Xeon)."]}}